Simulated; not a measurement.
{"formula": "RbCrP2O7", "space_group": "P2_1/c", "property": "band gap and magnetic moments under pressure", "method": {"name": "r²SCAN+U (U = 1 eV on Cr), from cells of slightly less and more volume with the shape and atoms relaxed, at 0 K", "program": "dft", "known_error": "In our tests of r²SCAN on nine mostly stiff crystals without moments, the gap's dE/d ln V was on average 1.0 eV from the measured one and its dE/dP 7 meV per GPa, though a soft crystal's error per GPa can be many times that, and those tests say nothing of a magnet's slopes."}, "notes": ["The remaining notes are on the crystal's structure and ground state.", "In our tests on oxides, the gap in r²SCAN with a U missed measured ones by 0.5 eV on average, and was about as often too wide as too narrow.", "r²SCAN+U can choose the wrong magnetic order, or give one to a crystal that really has none."], "values": {"gap_slope_with_pressure_meV_per_GPa": 40.5, "gap_slope_with_log_volume_eV": -2.69, "least_direct_gap_slope_with_log_volume_eV": -2.74, "log_moment_slope_with_log_volume": 0.03, "hydrostatic_bulk_modulus_GPa": 66.5}, "structure": {"cell": {"a": 7.485, "b": 9.921, "c": 8.255, "beta": 106}, "sites": [["Rb", "4e", 0.185, 0.1864, 0.0506], ["Cr", "4e", 0.2373, 0.6005, 0.2608], ["P", "4e", 0.1309, 0.5964, 0.8327], ["P", "4e", 0.4339, 0.6328, 0.6887], ["O", "4e", 0.009, 0.5014, 0.2747], ["O", "4e", 0.0866, 0.7372, 0.758], ["O", "4e", 0.1454, 0.5898, 0.0166], ["O", "4e", 0.3189, 0.6037, 0.5111], ["O", "4e", 0.3299, 0.5537, 0.8089], ["O", "4e", 0.3706, 0.0757, 0.7663], ["O", "4e", 0.4439, 0.7188, 0.2402]], "relaxed_in": "r²SCAN+U (U = 1 eV on Cr)", "starting_structure": "a measured one from the Crystallography Open Database"}, "ground_state": {"method": "r²SCAN+U", "program": "dft", "energy_above_hull_meV_per_atom": 0, "band_gap_eV": 3.46, "magnetic_order": "antiferromagnetic"}, "notes_on_the_results": {"notes": ["With 2% less and more volume (steps of 0.02 in ln V), and the shape and atoms relaxed, in the same magnetic order, the pressure changes by +1.38 and −1.28 GPa, which is a bulk modulus of 66.5 GPa. Each 1% of volume changes a by 0.45%, b by 0.29% and c by 0.29%, and the angles too.", "The r²SCAN+U gap changes by +52 meV when squeezed and by −56 meV when stretched, so dE/d ln V is −2.69 eV and dE/dP is 40.5 meV per GPa.", "The least direct gap changes by +52 meV when squeezed and by −57 meV when stretched, so its dE/d ln V is −2.74 eV and its dE/dP is 41.2 meV per GPa.", "The integral of the spin density's size, which is 0.28 μB per atom, changes by −0.07% when squeezed and by +0.07% when stretched, so d ln m/d ln V is 0.03."]}, "run_times": {"this_property": ["r²SCAN+U relaxation in a fixed cell, 7 runs (44 atoms, 72 k-points, spin-polarised): from 2.8 min (4 steps) to 4.6 min (6 steps) on 16 vCPUs (AMD EPYC), summing to 27 min.", "r²SCAN+U single point with band energies, 3 runs (44 atoms, 72 k-points, bands at 42 k-points, spin-polarised): 2.1 min each on 16 vCPUs (AMD EPYC), summing to 6.2 min.", "Together these used 8.9 vCPU-hours."]}}